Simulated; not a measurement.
{"formula": "Pd6Sb2As", "space_group": "P-62m", "property": "optical response and colour of a metal", "method": {"name": "r²SCAN", "program": "dft", "known_error": "In our tests on 21 metals, its reflectance near 633 nm missed the measured one by 4 percentage points in the median, but by 19 to 28 in copper, TiN and AuAl₂, and in an earlier test by 38 in VN."}, "notes": ["The spectrum is that of independent particles, without local fields or spin–orbit coupling. The free electrons' damping isn't calculated, but taken as 0.1 eV. The transitions between bands are smeared by 0.1 eV, and their lifetimes, which would smooth peaks and dips, are left out.", "A reflectance is a flat surface's at normal incidence, and the colour is that of its mirror reflection in daylight. They and ε are means over polarisations. The film is free-standing and has that mean ε, and the sunlight is AM1.5G. The sphere is far smaller than the wavelength, and a value for a range is a mean over photon energy.", "The lowest plasmon is taken as the first energy at which ε₁ rises through zero with an ε₂ under 2, or under 5 if that zero is sharp. The strongest peak of energy loss can lie far higher. Over 8 eV ε₁ often grazes zero, so the plasmon can be many eV wide, and another zero could have counted. Its energy hasn't been tested against measurement."], "structure": {"cell": {"a": 7.297, "c": 3.256}, "sites": [["Pd", "3f", 0.2767, 0, 0], ["Pd", "3g", 0.6262, 0, 0.5], ["Sb", "2c", "1/3", "2/3", 0], ["As", "1b", 0, 0, 0.5]], "relaxed_in": "r²SCAN", "starting_structure": "a calculated one from the Alexandria database"}, "values": {"unscreened_plasma_energy_of_free_electrons_eV": 5.04, "least_unscreened_plasma_energy_over_polarisations_eV": 4.54, "polarisation_of_plasmon_and_onset": "across c", "lowest_plasmon_eV": 17.83, "interband_onset_eV": null, "reflectance_percent": {"450 nm": 44, "550 nm": 56, "633 nm": 59, "650 nm": 59}, "permittivity_at_633_nm": {"ε1": -5.6, "ε2": 20}, "interband_ε2": {"0.5 eV": 51, "0.75 eV": 29, "1 eV": 23, "1.25 eV": 19, "1.5 eV": 20, "2 eV": 18, "3 eV": 9.6, "5 eV": 6.6}, "plasmonic_quality_−ε1/ε2_at_633_nm": 0.29, "colour_CIELAB": {"L*": 79, "a*": 0, "b*": 12, "C*": 12}, "sunlight_absorbed_by_an_opaque_piece_percent": 40, "daylight_through_a_10_nm_film_percent": 30, "width_of_hyperbolic_range_eV": 0.0, "absorption_of_a_small_sphere_in_water_um2_per_um3": {"400 to 700 nm": 20, "700 to 1350 nm": 6.3}, "mean_interband_ε2_from_800_to_2500_nm": 26}, "ground_state": {"method": "r²SCAN", "program": "dft", "energy_above_hull_meV_per_atom": 46, "magnetic_order": "none"}, "notes_on_the_results": {"notes": ["The free electrons' plasma energy is 5.04 eV (5.3 across c and 4.5 along c). The plasmon is given for light polarised across c, where the crystal conducts best. That polarisation's ε₁ first rises through zero at 2.76 eV, but with an ε₂ of 10 that is too damped to count as a plasmon. The lowest zero that is sharp, or has little loss, is the plasmon at 17.83 eV.", "Up to 8 eV, the mean ε₂ of the transitions between bands has local peaks of 12 at 3.5 eV and 7.9 at 5.5 eV. For light polarised across c, the ε₂ of the transitions between bands is already over 1 at 0.3 eV, the lowest energy that is looked at, so no onset is given. A clear window, in which it stays under 1 just above the plasmon, is looked for only where the plasmon lies under 5 eV.", "The absorption of a small sphere of it in water has no strong, clear peak between 0.5 and 5 eV, but rises to 56 μm² per μm³ by 5 eV. The sphere's plasmon needs ε₁ near −3.5 and a small ε₂.", "From 3.63 eV to 4.33 eV, ε₁ is negative for one polarisation and positive for another, and that is the widest of several such stretches. But to count as hyperbolic it has to be larger in size than ε₂ in both, and no such range is 0.05 eV wide. Within that stretch it comes nearest at 3.87 eV, where ε is −0.75 + 12i across c and 0.49 + 8.2i along c."]}, "run_times": {"this_property": ["r²SCAN single point with independent-particle optics (9 atoms, 468 k-points, 155 bands, k·p interpolation between the k-points): 2.0 min on 4 vCPUs (AMD EPYC)."]}}